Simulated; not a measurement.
{"fragment": "Al(CH3)3", "formula": "AlC3H9", "covered_by": "PF3*, 2 in the cell, or 2.1 a nm²", "face": "NiAl(110)", "about": "Part of a network of reactions for the thermal atomic layer deposition of NiAl on itself. The slab was cut from the crystal at rev-vdW-DF2's lattice (a = 2.881 Å), and is 6.2 Å thick, with its lowest 50% of atoms held and Al and Ni outermost. In rev-vdW-DF2 it had the lowest surface energy of 8 endings of 5 low-index faces that aren't polar, each in its smallest cell, at chemical potentials midway between those of the film's equilibria with its two neighbouring solids. In rev-vdW-DF2's tests of this slab with Cl, CO and an adatom, a finer k-mesh than the energies' moved an energy of adsorption by up to 0.02 eV (1.2%), a wider cell (where the site was the same) by 0.01 eV (1.1%), and more held layers by 0.04 eV (2.9%), where the percentages are of those energies' mean size.", "method": "Plane-wave PAW DFT in our DFT code. rev-vdW-DF2 made the structures and vibrations, from starts that learned potentials proposed, and r²SCAN+rVV10, optB88-vdW and RPBE are single points on those structures. optB88-vdW is close kin to rev-vdW-DF2, so their agreement shows little. RPBE has no dispersion, so it binds large fragments too weakly, to the slab and to each other. A star marks what is adsorbed. Energies are electronic, with no zero-point energy unless they say so. PET-MAD ran with D3 dispersion. The slab is Al32Ni32, with its lowest 32 atoms held, in a cell of 0.94 nm² by 25 Å, with a dipole correction. Its k-mesh is 2×2 shifted for structures and 3×3 for energies, which are extrapolated from a Gaussian smearing of 0.2 eV. Each energy had a search for lower electronic states. rev-vdW-DF2's also tested for a magnet, and the other methods have spin only where it found one. In a bond or a structure the slab's atoms are marked (s) and the layer's (l), and z is from the slab's highest atom under the layer alone. Atoms count as bonded within 1.22 times the sum of their covalent radii plus 0.1 Å, and hollows of different stacking aren't told apart. Wavenumbers are with the slab held still, so by the reduced mass the stretch of a bond to one of its atoms is too low, by up to about half where that atom is much the lighter. The layer is held still too, so the stretch of a heavy atom's bond to one of its light atoms can be several times too low. The layer's copies are spectators, and whatever the equation names is added to them. Every structure has that same count, which stay whole on the slab but are arranged anew, and its energy is taken against the layer alone, as its own search arranged it, which needn't be the lowest way. What is added can squeeze the spectators into the rest of a small cell, which can cost more than on a wide face at this coverage. Only a metal atom that is added, bare or in a complex, may bond to spectators, and not if one of its ligands is their like. Any other bond to one counts as another species, and so as another step. Whether such a layer would form, or last at a process's temperature, isn't tested here.", "the_layer_alone_in_rev-vdW-DF2": {"copies_by_their_bonds": {"P to 1 Ni": 2}}, "known_errors": ["Against 9 binding energies of H, O and small molecules on Ru, Rh and Ir, derived from measurements, the mean absolute error was 0.33 eV (29% of the mean size) in rev-vdW-DF2, 0.49 (43%) in r²SCAN+rVV10, 0.33 (29%) in optB88-vdW and 0.29 (25%) in RPBE. In rev-vdW-DF2, all of them were too strong. RPBE's error is mostly that of NH₃ and two alkanes, which it binds too weakly or not at all. In rev-vdW-DF2, 7 differences between them of over 0.2 eV (0.61 on average) were 25% off, and 100% had the right sign. So rev-vdW-DF2 missed our pass mark (0.2 eV and 25%, with differences under 50% off and 85% right in sign). Trends between faces are barely tested. No measured case had a halogen, a precursor or a large ligand, or was on Mo or a compound.", "In all 26 whole reactions that were checked against tabulated enthalpies (of metal halides, carbonyls and RuO₄), all four methods put the way from the gaseous precursor to the film too far uphill, by a mean 1.6 to 1.9 eV a molecule (47% to 57% of the mean size). Their spread doesn't show this error, and how it's shared among the steps is unknown.", "That check is of clean faces. Among spectators only two values were checked, water's binding among O on Ru and CO's barrier to burning among O on Rh (with 0.44 of a layer, against the measured 0.5), and the mean absolute error was 0.18 eV (20% of the mean size) in rev-vdW-DF2, 0.33 (37%) in r²SCAN+rVV10, 0.18 (21%) in optB88-vdW and 0.27 (30%) in RPBE. These are too few for a pass.", "A lower arrangement may exist. A fragment that is no step's reactant has seldom had such a start.", "Of 161 random states and tops on covered faces, a search twice as long from another seed found one lower by over 0.1 eV for 29 (18%), by 1.12 eV at most, and only a higher one for 25. It found one for 1 of the 2 that had none.", "In 14 random cases with no spin in the narrower cells, VASP's r²SCAN+rVV10 gave the saddles' heights over their two ends within 0.008 eV of this program's on average (1.0% of their mean size), and 0.04 eV at worst."], "search": "The learned potential PET-MAD relaxed 56 starts, and then 32 changes to the lowest. The starts brought the free molecule down onto the layer or into a hole in it, or took its poses from the clean face, so a lower form may lie behind a barrier. Another learned potential relaxed the lowest again. DFT relaxed 6 of the proposed structures.", "reaction": "Al(CH3)3(g) → Al(CH3)3*", "its_energy_eV": {"covered": {"rev-vdW-DF2": -0.87, "r²SCAN+rVV10": -1.05, "optB88-vdW": -0.96, "RPBE": 0.38, "range": "1.43 eV, 175% of their mean size (0.18 eV without RPBE)", "signs": "differ, but only by RPBE's"}, "clean": {"rev-vdW-DF2": -0.91, "r²SCAN+rVV10": -1.08, "optB88-vdW": -0.93, "RPBE": 0.05}}, "rise_from_the_clean_face_eV": {"rev-vdW-DF2": 0.04, "r²SCAN+rVV10": 0.04, "optB88-vdW": -0.03, "RPBE": 0.33, "range": "0.36 eV, 327% of their mean size (0.07 eV without RPBE)", "signs": "too near zero to tell"}, "entrance": "PET-MAD pressed the molecule through the layer onto the slab and lifted it off in several ways, and DFT relaxed only the highest point of the lowest one or two, with the height of its centre held and springs that keep its bonds from stretching far, which can raise it. A point whose layer then moved by over 0.8 Å is passed over, so the easiest way in may be lower. It lay 4.0 Å from the slab, and at -0.28 eV against the free molecule in rev-vdW-DF2. So no clear barrier over the gas was seen, but the potential may hide one further in. The layer moved by up to 0.4 Å in that relaxation, so a point further in may lie higher.", "in_rev-vdW-DF2": {"bonded": "Al to 1 Al and 1 Ni; C to 1 Al", "bonded_on_the_clean_face": "Al to 2 Al and 2 Ni; C to 1 Al", "bonds_to_the_slab_Å": {"Al1–Ni(s)": [2.52], "Al1–Al(s)": [2.76], "C2–Al(s)": [2.16]}, "own_bonds_Å": {"Al1–C2": 2.25, "Al1–C6": 1.99, "Al1–C10": 1.99}, "bader_charge_e": -0.08, "bader_charges_e": {"Al1": 2.13, "C2": -0.86, "C6": -0.7, "C10": -0.67}, "work_function_eV": {"the_layer_alone": 5.13, "with_it": 4.97}, "wavenumbers_cm-1": "55 91 97 112 143 143 159 174 198 212 216 272 373 540 551 572 597 620 662 672 693 1159 1181 1199 1357 1381 1385 1394 1396 1408 2893 2899 2928 2963 2968 2996 2998 3009 3014", "to_the_nearest_spectators_Å": ["H9–F(l) 2.57", "Al1–F(l) 3.52"], "structure_Å": "Al1 0.00 0.00 2.19; C2 -1.21 1.88 2.39; H3 -2.26 1.61 2.60; H4 -0.63 1.73 3.32; H5 -1.17 2.98 2.27; C6 1.65 0.26 3.27; H7 2.59 0.45 2.73; H8 1.80 -0.64 3.88; H9 1.51 1.11 3.96; C10 -1.32 -1.19 3.08; H11 -1.04 -2.25 2.97; H12 -1.33 -0.95 4.16; H13 -2.36 -1.09 2.71; Al(s) -0.97 1.70 0.25; Ni(s) -0.06 -0.62 -0.25; F(l) 2.58 3.24 3.00; F(l) 1.74 -3.00 2.80"}, "run_times": ["a search for a fragment's layers with the learned potential PET-MAD (96 atoms): 1,125 s on 16 vCPUs (AMD EPYC).", "anneals by molecular dynamics, and relaxations with a learned potential, and not DFT (72 atoms): 97 s on one shared H100.", "relaxations with a learned potential, and not DFT, 2 runs (72 to 85 atoms): 1 to 2 s each on one shared H100.", "rev-vdW-DF2 relaxation of a slab in our DFT code, 11 runs (72 to 85 atoms): 40 to 386 s each on 16 vCPUs (AMD EPYC, Intel Xeon).", "rev-vdW-DF2 single point on a slab in our DFT code, with a search for lower electronic states, 8 runs (72 to 85 atoms): 26 to 520 s each on 16 vCPUs (AMD EPYC, Intel Xeon).", "a search for a fragment's poses with the learned potential PET-MAD (77 atoms): 284 s on 16 vCPUs (AMD EPYC).", "a search for a fragment's poses among spectators with the learned potential PET-MAD (85 atoms): 749 s on 16 vCPUs (AMD EPYC).", "r²SCAN+rVV10 single point on a slab in our DFT code, with a search for lower electronic states, 4 runs (72 to 85 atoms): 84 to 232 s each on 16 vCPUs (AMD EPYC, Intel Xeon).", "optB88-vdW single point on a slab in our DFT code, with a search for lower electronic states, 4 runs (72 to 85 atoms): 31 to 167 s each on 16 vCPUs (AMD EPYC, Intel Xeon).", "RPBE single point on a slab in our DFT code, with a search for lower electronic states, 4 runs (72 to 85 atoms): 28 to 60 s each on 16 vCPUs (AMD EPYC, Intel Xeon).", "rev-vdW-DF2 force constants of an adsorbate by finite differences in our DFT code, 3 runs (85 atoms): 289 to 500 s each on 16 vCPUs (AMD EPYC, Intel Xeon).", "rev-vdW-DF2 relaxation with a molecule's height held in our DFT code, with the learned potential PET-MAD choosing the steps, 2 runs (85 atoms): 135 to 164 s each on 16 vCPUs (AMD EPYC, Intel Xeon)."]}